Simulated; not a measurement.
{"formula": "FeSO4·H2O", "space_group": "C2/c", "property": "the elastic constants, and the bulk, shear and Young's moduli, in HSE06+D3", "method": {"name": "small strains in HSE06, starting from the crystal as relaxed in HSE06+D3", "program": "dft", "run_in": "HSE06+D3", "as_run": ["The DFT code strained the relaxed crystal in HSE06+D3. Its stresses aren't corrected for its coarse k-mesh, since we make no such correction for a magnetic insulator."], "by_quantity": ["bulk modulus: HSE06+D3, Hill's mean"], "in_general": "The crystal is relaxed in HSE06, with D3 dispersion if its ground state is in HSE06+D3 or has layers, chains or molecules, and strained slightly along each independent direction, in its magnetic order. Each cell's atoms are relaxed on a coarse k-mesh, and r²SCAN's change of stress on a fine one corrects for that, except in magnetic, correlated or nearly gapless insulators. The moduli are Hill's means at 0 K. The DFT code relaxes the crystal and each strained cell's atoms, and gives the stresses. Our own scripts combine them and fit the constants."}, "notes": ["The DFT code strained the relaxed crystal in HSE06+D3. Its stresses aren't corrected for its coarse k-mesh, since we make no such correction for a magnetic insulator."], "caution": "Some of these results are doubtful; see the notes after them.", "structure": {"cell": {"a": 6.923, "b": 7.626, "c": 7.595, "beta": 116.29}, "sites": [["Fe", "4c", 0.25, 0.25, 0], ["H", "8f", 0.0867, 0.0329, 0.7074], ["S", "4e", 0, 0.4086, 0.25], ["O", "4e", 0, 0.8926, 0.25], ["O", "8f", 0.0149, 0.3002, 0.0983], ["O", "8f", 0.1934, 0.4769, 0.8385]], "relaxed_in": "HSE06+D3", "starting_structure": "a measured one from the Crystallography Open Database"}, "values": {"bulk_modulus_in_HSE06+D3_in_GPa": 54, "shear_modulus_in_HSE06+D3_in_GPa": 27, "Young's_modulus_in_HSE06+D3_in_GPa": 69}, "notes_on_the_results": {"notes": ["Elastic constants in GPa (atoms relaxed under strains of about 1%, x along a and y in the plane of a and b): C₁₁ = 132, C₁₂ = 61.3, C₁₃ = 35.2, C₂₂ = 76.4, C₂₃ = 27.9, C₃₃ = 72.2, C₄₄ = 26.7, C₅₅ = 34.0, C₆₆ = 29.7, C₁₅ = −24.9, C₂₅ = −4.8, C₃₅ = −2.6, C₄₆ = 4.8.", "A polycrystal, by Hill's mean: bulk modulus 54.5 GPa, shear modulus 26.6 GPa, Young's modulus 68.6 GPa, Poisson's ratio 0.29."], "on_the_method": {"caveats": ["D3's coefficients change steeply with this crystal's size, which may have given it a false cell, energy, modulus or magnetic order."]}}, "run_times": {"this_calculation": ["HSE06+D3 relaxation in a fixed cell for the elastic constants, 9 runs (36 atoms, 20 k-points, spin-polarised): from 52 s (2 steps) to 2.2 min (7 steps) on 16 vCPUs (AMD EPYC), summing to 13 min."]}}